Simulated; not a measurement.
{"formula": "NbCo2Ir", "space_group": "P4/mmm", "property": "Bader charges", "method": {"name": "r²SCAN, with Bader's analysis of the density", "program": "our DFT code", "known_error": "In our tests on over 100 crystals, our DFT code's and VASP's mean charges of an element differed by 0.01 e in the median, and by about 0.3 e at most, in perchlorates, where our DFT code's match a calculation with all the electrons."}, "notes": ["A Bader charge is not an oxidation state: in a salt it's usually smaller, and in an alloy it also counts how the atoms share the space.", "Our own script averages the atoms' charges, and gives any maximum of the density on a bond between two like atoms of a non-metal or metalloid to those atoms.", "Electrons between the atoms, as in an electride, count as an atom's unless the density has a maximum there.", "The values leave out spin–orbit coupling.", "The remaining notes are on the crystal's structure and ground state.", "r²SCAN puts the magnetic metals Cr, Fe and Co too low in energy beside many of their compounds, so one that has been made can seem unstable, most of all where that element is among its competing phases.", "r²SCAN can give a metal moments that are too large, or that the real one lacks, and can choose the wrong order."], "values": {"mean_charges_e": {"Nb": 1.39, "Co": -0.12, "Ir": -1.14}, "mean_basin_volumes_Å3": {"Nb": 11.8, "Co": 11.3, "Ir": 17.8}}, "structure": {"cell": {"a": 3.757, "c": 3.697}, "sites": [["Nb", "1a", 0, 0, 0], ["Co", "2e", 0, 0.5, 0.5], ["Ir", "1c", 0.5, 0.5, 0]], "relaxed_in": "r²SCAN", "starting_structure": "a calculated one from the Alexandria database"}, "ground_state": {"method": "r²SCAN", "program": "our DFT code", "energy_above_hull_meV_per_atom": 52, "magnetic_order": "ferromagnetic"}, "run_times": {"this_property": ["Our DFT code, r²SCAN single point with Bader charges (4 atoms, 4,800 k-points, spin-polarised): 66 s on 4 vCPUs (AMD EPYC)."]}}